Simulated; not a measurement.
{"formula": "Fe2OBr3", "space_group": "C2/m", "property": "magnetic ground state among collinear orders", "method": {"name": "r²SCAN+U+rVV10 (U = 2.5 eV on Fe)", "program": "dft", "known_error": "On oxides and halides with a U in our tests, it told rightly whether a magnet has a net moment or is an antiferromagnet in 158 of 184, missed measured ordered moments by 0.3 μB on average, and gave an order to 10 of 11 that really have none. Its competing phases and elements may have used any of our builds. Put on one zero, their energies agreed within 0.13 meV per atom in nine of ten, but about one magnetic run in fifty ended in another state."}, "notes": ["The moments are spins alone, and a site's is that within a sphere whose radius is about 0.4 of its atom's shortest bond.", "A label such as Fe1 counts that element's sites, in the structure's order.", "In our tests on five chlorides and bromides, the gap in r²SCAN with a U was up to 1.5 eV too narrow."], "caution": "Some of these results are doubtful; see the notes after them.", "structure": {"cell": {"a": 16.611, "b": 3.444, "c": 9.738, "beta": 109.63}, "sites": [["Fe", "4i", 0.0785, 0, 0.2495], ["Fe", "4i", 0.4125, 0, 0.0372], ["O", "4i", 0.4563, 0, 0.8636], ["Br", "4i", 0.077, 0, 0.7473], ["Br", "4i", 0.2011, 0, 0.1361], ["Br", "4i", 0.3587, 0, 0.5485]], "relaxed_in": "r²SCAN+U+rVV10 (U = 2.5 eV on Fe)", "starting_structure": "a calculated one from the Alexandria database"}, "values": {"magnetic_order": "antiferromagnetic", "kind_of_order_is_decided_in_this_method": true, "net_moment_μB_per_formula_unit": 0.0, "site_moments_μB": {"Fe1": [3.81, -3.81], "Fe2": [3.39, -3.39], "O": [0.08, -0.08], "Br1": [0.08, -0.08], "Br2": [0.07, -0.07]}, "list_of_orders": [{"order": "spins opposed in none of the Fe2–Fe2 pairs at 3.23 Å, all of the Fe1–Fe2 pairs at 3.33 Å and all of the Fe2–Fe2 pairs at 5.50 Å", "energy_meV_per_magnetic_atom": -30}, {"order": "spins opposed in none of the Fe2–Fe2 pairs at 3.23 Å, all of the Fe1–Fe2 pairs at 3.33 Å and none of the Fe2–Fe2 pairs at 5.50 Å", "energy_meV_per_magnetic_atom": -30}, {"order": "spins opposed in all of the Fe2–Fe2 pairs at 3.23 Å and half of the Fe1–Fe2 pairs at 3.33 Å", "energy_meV_per_magnetic_atom": -29}, {"order": "the ground state's order (spins opposed in none of the Fe2–Fe2 pairs at 3.23 Å and half of the Fe1–Fe2 pairs at 3.33 Å)", "energy_meV_per_magnetic_atom": -28}, {"order": "parallel spins", "energy_meV_per_magnetic_atom": 0}]}, "ground_state": {"method": "r²SCAN+U+rVV10", "program": "dft", "energy_above_hull_meV_per_atom": 140}, "notes_on_the_results": {"notes": ["By their coarse meshes of k-points, the list's energies can be several meV off.", "Spins are parallel out to 3.22 Å, and opposed in half of the Fe1–Fe2 pairs at 3.32 Å and in all of the Fe1–Fe1 pairs at 3.44 Å.", "This is the lowest state found from 33 collinear starts. The list's distances and energies, per Fe, are from rougher runs with fewer k-points, on the structure relaxed from parallel spins. With the two compared states relaxed and with the full k-points, this state lies 31 meV per Fe below parallel spins. The order that is lowest in the list has no final run to set against this one, so the pattern of the opposed spins is in doubt. In rougher runs, whose k-points may differ, another magnetic order lies only 0.9 meV per Fe below the one that is given, and has a gap in r²SCAN+U+rVV10 that is about 0.4 eV narrower. The list leaves out further states, from −28 up.", "In its magnetic order, a distortion strains the crystal by up to 0.9% and shifts atoms by up to 0.06 Å, which is averaged out in the structure that is given. Before that averaging, Fe1 has 2 O at 1.99 and 2.05 Å.", "The electrons with a U may settle in several states, and this is the lowest that a search found in this cell."]}}